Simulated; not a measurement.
{"film": "amorphous InGaZnO₄ of low density (5.53 g/cm³)", "defect": "two H in an oxygen vacancy", "series": "Pairs of H in oxygen vacancies in amorphous InGaZnO₄ of low density (5.53 g/cm³), from site to site", "method": "Plane-wave PAW DFT in our DFT code, at the one k-point (¼, ¼, ¼) and at the film's own fixed lattice. r²SCAN found the structures, with the middle of a smooth cutoff at 330 eV in the searches and then at 540 eV. HSE06, DD-PBE0 and HISS are single points at those structures, at 510 eV. DD-PBE0 has 1/ε∞ = 0.292 of exact exchange, by the film's calculated ε∞, and HISS is a double range-separated hybrid. An even number of electrons was relaxed without spin, and then tested for a lower magnetic state in r²SCAN, but in the hybrids only at saddles with a narrow gap. \"HSE06, relaxed\" is no single point, but has each structure converged again in HSE06. At each charge DFT relaxed starting structures about the site, and for a full shell that stayed there a learned potential proposed more. The lowest form at the site was taken, which needn't be the lowest in the cell. Where hops were searched, it then settled, step by step, into any lower minimum that it reaches with its electrons kept, either over less than 0.2 eV or, if that minimum is no hop away, by a way no higher than its lowest hop. Values are for the settled form unless they say otherwise. At charge 0 only forms with both H on metals were searched, and others may lie lower. At +2, which was searched less widely, the pair is H₂, or one H on metal with a hydroxyl near it. A formation energy has the Fermi level at the conduction edge, counts O from ½O₂ and H from ½H₂ at rest, and has Kumagai and Oba's correction for a charge's images. A level (q/q′) is the Fermi level at which those charges tie. Levels are counted from the same method's conduction edge in the perfect cell, with its atoms at rest, so a negative one is in the gap and a positive one in the band. That edge is at Γ, from a 2×2×2 mesh. Electrons that spread over more than a quarter of the atoms are the band's, and give no value. Atoms' shares and charges, lengths and harmonic wavenumbers are r²SCAN's. A free energy adds the ideal gas and three modes for each atom that comes or goes, and no other change in the film's vibrations or edges. To see whether the glass itself had relaxed, each full shell's form was undone, with any missing O put back in the best of up to 25 holes. A form one hop away wasn't, and may include such a gain. It's the end of one of the lowest few hops, and others may end lower. In, Ga and Zn count as bonded to O within 2.65, 2.35 and 2.5 Å, and to H within 2.45, 2.2 and 2.25. A bond to O is broken or made if it passes that by 0.15 Å on both sides. Coordinates are in Å from the O, the vacant site, the H or the middle of two H.", "film's_making": "The film is modelled by 8 cubic, periodic and stoichiometric cells of 168 atoms, with no surface and no hydrogen of their own. A learned potential cooled each from a melt, at 10 K/ps from 1,900 to 700 K, in a swollen box that it then released, which left it less dense, with wider voids. r²SCAN relaxed the cells to zero pressure, though a cube keeps a shear stress of about 1 GPa, and aged them: it put a vacancy (neutral, and +2) or a proton at each O, or a hydride beside each metal atom, relaxed, undid that and relaxed again, and kept any form that was over 0.04 eV lower with no O–O or metal–metal bond. A wider search can still find lower ones. A sputtered or ALD film isn't made so, and its structure may differ.", "known_errors": "At 34 sites r²SCAN's search was repeated with twice the effort and another seed. Of their 60 forms, 49 kept their energy within 0.05 eV. Seven came out lower, by up to 0.4 eV (about 30% of r²SCAN's gap), and four higher, by up to 0.75. Forms in five compositions were relaxed again in cells eight times as large, in r²SCAN at the lower cutoff and with no new search. Some bare vacancies then gave their electrons to the band, and fell by 0.4 to 1.5 eV (30% of r²SCAN's gap or more), so the small cell can hold forms that a film wouldn't. They were all three neutral ones whose filled level lay within 0.3 eV of the conduction edge, three of 13 from there to 0.7, and seven of nine at +1 within 0.6, but none of 13 deeper forms. With electrons kept at the defect, 39 levels moved by 0.05 eV (root mean square; 4% of that gap), and 81 formation energies by 0.06, but 20 others, in which more than five atoms move over 0.5 Å, by 0.18 (15%). At the same structures, 16 r²SCAN levels differed in VASP by 0.04 eV, and 40 formation energies by 0.07 (root mean squares; 3 and 5% of the gap). From each method's conduction edge, 29 levels lay on average 0.57 eV higher in r²SCAN than in the RPA with G₀W₀'s edge, and 0.40 higher in HSE06 (19 and 14% of G₀W₀'s gap). DD-PBE0's and HISS's differed from the RPA's by 2 and 5% of it (root mean squares), though their gaps are 17% wider.", "lab_check": "We found no measured thermodynamic level or formation energy of this defect in an amorphous film, so those and their trends with composition are unchecked. HSE06's gap of amorphous InGaZnO₄ is 21% under measured ones, and DD-PBE0's and HISS's are 8 to 9% over.", "cell": {"atoms": "In24 Ga24 Zn24 O96", "side_Å": 13.09, "film's_density_g/cm³": 5.53}, "site": "cell 5, site 152 (In2Zn2), an O that was chosen at random, apart from its cell's others", "that_O_in_the_perfect_film": {"its_metals_(and_how_many_O_each_has)": "Zn at 2.07 Å (4 O), In at 2.09 Å (5 O), In at 2.15 Å (5 O), Zn at 2.17 Å (5 O)", "Bader_charge_e": -1.28, "electron's_potential_energy_over_the_mean_at_O_eV": 0.23, "atoms_within_3.5_Å_xyz": "O 0.00 0.00 0.00; Zn 0.17 2.04 -0.31; In -1.00 -0.21 1.82; In 2.12 -0.14 -0.29; Zn -0.50 -2.06 -0.48; O 1.85 1.90 0.53; O -1.08 -1.26 -2.15; O 1.64 -2.33 -0.22; O -1.77 -2.14 1.29; O 0.51 2.12 -2.26; O -2.79 0.86 1.29; O 0.52 -1.59 2.78; O 2.84 -0.41 1.68; O -0.16 1.03 3.19"}, "cell's_gap_eV": {"r²SCAN": 1.24, "HSE06": 2.42, "DD-PBE0": 3.53, "HISS": 3.3, "HSE06, relaxed": 2.49}, "calculated_static_permittivity_in_the_correction": 11.0, "charges": [{"charge": "+2", "starting_structures": "31, of which 1 went to another place or bonding", "hydrogen_is": "one H on metal and a hydroxyl", "hydrogen": [{"nearest_O_Å": 2.554, "its_metals": "In at 1.83 Å (4 O), In at 2.13 Å (4 O)", "other_H_Å": 3.978, "Bader_charge_e": -0.43}, {"nearest_O_Å": 0.978, "next_O_Å": 2.3, "between_those_O_Å": 3.24, "nearest_O's_metals": "In at 2.13 Å (4 O), In at 2.25 Å (6 O), In at 2.40 Å (6 O)", "other_H_Å": 3.978, "Bader_charge_e": 0.63}], "from_the_chosen_site_Å": 2.01, "film's_change": {"furthest_move": "Zn by 1.12 Å", "move_over_0.5_Å": "1 Zn and 1 O", "bonds_made": "1 Zn–O"}, "atoms_within_3.5_Å_xyz": "In -0.54 -1.07 -0.14; O 0.12 0.25 1.39; H 0.46 -0.98 -1.67; H -0.46 0.98 1.67; O -2.27 0.07 -0.47; In 2.24 0.82 0.93; O 2.15 0.92 -1.24; O 0.90 -2.29 0.97; Ga -2.32 1.42 -1.69; Zn 1.07 2.22 -2.13; O -0.85 2.53 -1.94; O -1.33 -3.02 -0.54; In 0.76 -1.42 2.99; O 1.48 2.84 1.21; In 2.55 -0.98 -2.13; O 3.24 -1.25 -0.15", "H's_wavenumbers_cm⁻¹": [3544, 1421, 922, 768, 757, 651], "formation_energy_eV": {"r²SCAN": 2.38, "HSE06": 2.64, "DD-PBE0": 3.58, "HISS": 3.54, "HSE06, relaxed": 2.71}, "of_which_the_images'_correction_in_r²SCAN_eV": 0.55, "to_add_for_a_free_energy_eV": {"for its O, against 0.2 bar of O₂": {"100 °C": -0.39}, "for its H, against 0.05 bar of H₂": {"100 °C": 0.73}, "note": "Those two gases can't be in equilibrium together. In H₂, water sets a far lower potential for O, which wasn't calculated."}}, {"charge": "+1", "starting_structures": "2, of which 1 trapped their charge elsewhere in the film and 1 gave electrons to the conduction band", "no_form": "r²SCAN found none here, and the hybrids weren't tried."}, {"charge": "0", "starting_structures": "39", "hydrogen_is": "two H on metals", "hydrogen": [{"nearest_O_Å": 2.616, "its_metals": "In at 1.81 Å (4 O), Zn at 1.88 Å (3 O)", "other_H_Å": 2.614, "Bader_charge_e": -0.44}, {"nearest_O_Å": 2.552, "its_metals": "In at 1.69 Å (4 O)", "other_H_Å": 2.614, "Bader_charge_e": -0.27}], "from_the_chosen_site_Å": 0.96, "film's_change": {"furthest_move": "Zn by 0.88 Å", "move_over_0.5_Å": "1 Zn and 1 O", "bonds_broken": "2 Zn–O", "bonds_made": "1 Zn–O"}, "atoms_within_3.5_Å_xyz": "H -0.81 0.30 0.98; H 0.81 -0.30 -0.98; In 1.91 -0.33 0.31; Zn -0.18 2.04 0.61; O -1.47 -1.51 -0.91; O 0.07 2.11 -1.31; O 1.40 1.61 1.48; Zn -0.85 -2.61 0.54; In -1.33 -0.27 2.62; O 1.16 -2.70 0.67; O 2.60 -0.71 2.22", "H's_wavenumbers_cm⁻¹": [1872, 1549, 813, 641, 563, 484], "formation_energy_eV": {"r²SCAN": 3.41, "HSE06": 3.17, "DD-PBE0": 3.16, "HISS": 3.23, "HSE06, relaxed": 3.17}, "to_add_for_a_free_energy_eV": {"for its O, against 0.2 bar of O₂": {"100 °C": -0.39}, "for its H, against 0.05 bar of H₂": {"100 °C": 0.59}, "note": "Those two gases can't be in equilibrium together. In H₂, water sets a far lower potential for O, which wasn't calculated."}}], "level_(+2/0)_from_the_conduction_edge_eV": {"r²SCAN": 0.51, "HSE06": 0.26, "DD-PBE0": -0.21, "HISS": -0.15, "HSE06, relaxed": 0.23}, "stable_charge_at_the_conduction_edge,_before_any_hop": {"r²SCAN": "+2", "HSE06": "+2", "DD-PBE0": "0", "HISS": "0", "HSE06, relaxed": "+2"}, "those_methods_agree_on_it": false, "formation_energy_of_this_site's_vacancy_with_no_H,_before_any_settling_elsewhere,_by_charge_eV": {"+2": {"r²SCAN": 3.12, "HSE06": 3.48, "DD-PBE0": 4.5, "HISS": 4.65, "HSE06, relaxed": 3.55}, "0": {"r²SCAN": 3.41, "HSE06": 3.2, "DD-PBE0": 3.29, "HISS": 3.63, "HSE06, relaxed": 3.19}}, "energy_of_filling_it_from_H₂,_for_each_H,_with_electrons_at_the_conduction_edge_eV": {"from charge 0 to 0": {"r²SCAN": 0.0, "HSE06": -0.01, "DD-PBE0": -0.07, "HISS": -0.2, "HSE06, relaxed": -0.01}, "from charge +2 to 0": {"r²SCAN": 0.14, "HSE06": -0.16, "DD-PBE0": -0.67, "HISS": -0.71, "HSE06, relaxed": -0.19}}, "note_on_the_runs": "A run of rough relaxations has up to four, with the time of all and the steps of the longest.", "run_times": ["rough r²SCAN relaxations of a search, in our DFT code, 29 runs (168 to 169 atoms): 53 to 873 s each on 8 vCPUs (AMD EPYC, Intel Xeon).", "relaxations with a learned potential, and not DFT, 2 runs (169 atoms): 3 to 4 s each on one shared H100.", "r²SCAN relaxation and single point, in our DFT code, 3 runs (168 to 169 atoms): 224 to 360 s each on 8 vCPUs (AMD EPYC).", "single points in HSE06, DD-PBE0, HISS, with the search for lower states, in our DFT code, 3 runs (168 to 169 atoms): 41 to 49 s each on one H200.", "HSE06 relaxation and single point, in our DFT code, 3 runs (168 to 169 atoms): 22 to 25 s each on one H200.", "r²SCAN force constants by finite differences, in our DFT code, 3 runs (168 to 169 atoms): 208 to 763 s each on 8 vCPUs (AMD EPYC).", "the molecule O₂ in each method, in our DFT code (2 atoms): 229 s on 8 vCPUs (AMD EPYC).", "the molecule H₂ in each method, in our DFT code (2 atoms): 53 s on one H200.", "single points in r²SCAN, HSE06, DD-PBE0, HISS, with the search for lower states, in our DFT code (168 atoms): 127 s on one H200.", "single points in HSE06, with the search for lower states, in our DFT code (168 atoms): 36 s on one H200."]}